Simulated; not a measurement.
{"series": "The cleavage of B20 CoSi", "what_changes": "the plane", "about": "These values are gathered from the members' own records, and the series may have further members that aren't given here. A pair of members is compared in the methods that have both. The methods disagree on it if two put it in opposite orders, each by more than any stated margin, and it's otherwise too close to tell if one is within that margin. Signs are counted likewise. A percentage is null where the mean size is within the margin. Agreement between methods doesn't show that they're right.", "quantities": [{"quantity": "the lowest relaxed work of separation, in J/m²", "methods_and_checks": ["The work of separation is the energy to part the crystal at a cut, per unit area, and so is the sum of the two new faces' energies. The rigid one moves the two sides apart with no atom relaxed, and the traction is its slope with the opening. r²SCAN relaxed a member in VASP 6.6.1 (a patched build), and any other functional is a single point on its structures, strained to its own lattice but for HSE06 and r²SCAN+rVV10. The main method missed its check against published measurements, most of them taken from abstracts or at second hand: Griffith's toughness was off by 64% (1.3 MPa√m) at the median of 12 measured planes of metallic crystals, and too low in 9, as plastic flow adds to the real one, and the order was right in 60% of the pairs whose measurements differ by over 30%. The plane of lowest toughness was one that is seen to cleave most readily in 36 of 47 crystals."], "members": [{"member": "(1 0 0)", "note": "From either of two starts, a single point for PBEsol's value kept under half the moments of the state that it repeats, so it may be another magnetic state's. From either of two starts, a single point for RPBE's value kept under half the moments of the state that it repeats, so it may be another magnetic state's. r²SCAN gave the host's atoms at the faces moments of up to 1.1 μB, though the crystal isn't a magnet. It tends to overstate metals' magnetism.", "r2SCAN": 4.05, "PBEsol": 4.61, "RPBE": 3.53, "r2SCAN+rVV10": 4.69}, {"member": "(1 1 0)", "note": "No wider cell was searched. From either of two starts, a single point for PBEsol's value kept under half the moments of the state that it repeats, so it may be another magnetic state's. From either of two starts, a single point for RPBE's value kept under half the moments of the state that it repeats, so it may be another magnetic state's. r²SCAN gave the host's atoms at the faces moments of up to 1.12 μB, though the crystal isn't a magnet. It tends to overstate metals' magnetism.", "r2SCAN": 4.15, "PBEsol": 4.78, "RPBE": 3.62, "r2SCAN+rVV10": 4.79}], "agreement": {"margin": 0.03, "all methods": {"on_each_member's_sign": {"agree": 2, "disagree": 0}, "on_each_pair's_order": {"agree": 1, "disagree": 0}}, "PBEsol against r2SCAN": {"on_each_member's_sign": {"agree": 2, "disagree": 0}, "on_each_pair's_order": {"agree": 1, "disagree": 0}, "mean_difference": 0.595, "mean_absolute_difference_as_percent_of_the_mean_size": 14.5, "mean_absolute_difference_in_changes_between_members_as_percent_of_their_mean_size": 70.0}, "RPBE against r2SCAN": {"on_each_member's_sign": {"agree": 2, "disagree": 0}, "on_each_pair's_order": {"agree": 1, "disagree": 0}, "mean_difference": -0.525, "mean_absolute_difference_as_percent_of_the_mean_size": 12.8, "mean_absolute_difference_in_changes_between_members_as_percent_of_their_mean_size": 10.0}, "r2SCAN+rVV10 against r2SCAN": {"on_each_member's_sign": {"agree": 2, "disagree": 0}, "on_each_pair's_order": {"agree": 1, "disagree": 0}, "mean_difference": 0.64, "mean_absolute_difference_as_percent_of_the_mean_size": 15.6, "mean_absolute_difference_in_changes_between_members_as_percent_of_their_mean_size": 0.0}}}, {"quantity": "the rigid work of separation, in J/m²", "methods_and_checks": ["The work of separation is the energy to part the crystal at a cut, per unit area, and so is the sum of the two new faces' energies. The rigid one moves the two sides apart with no atom relaxed, and the traction is its slope with the opening. r²SCAN relaxed a member in VASP 6.6.1 (a patched build), and any other functional is a single point on its structures, strained to its own lattice but for HSE06 and r²SCAN+rVV10. The main method missed its check against published measurements, most of them taken from abstracts or at second hand: Griffith's toughness was off by 64% (1.3 MPa√m) at the median of 12 measured planes of metallic crystals, and too low in 9, as plastic flow adds to the real one, and the order was right in 60% of the pairs whose measurements differ by over 30%. The plane of lowest toughness was one that is seen to cleave most readily in 36 of 47 crystals."], "members": [{"member": "(1 0 0)", "note": "From either of two starts, a single point for PBEsol's value kept under half the moments of the state that it repeats, so it may be another magnetic state's. From either of two starts, a single point for RPBE's value kept under half the moments of the state that it repeats, so it may be another magnetic state's. r²SCAN gave the host's atoms at the faces moments of up to 1.1 μB, though the crystal isn't a magnet. It tends to overstate metals' magnetism.", "r2SCAN": 4.33, "PBEsol": 4.86, "RPBE": 3.75, "r2SCAN+rVV10": 4.97}, {"member": "(1 1 0)", "note": "No wider cell was searched. From either of two starts, a single point for PBEsol's value kept under half the moments of the state that it repeats, so it may be another magnetic state's. From either of two starts, a single point for RPBE's value kept under half the moments of the state that it repeats, so it may be another magnetic state's. r²SCAN gave the host's atoms at the faces moments of up to 1.12 μB, though the crystal isn't a magnet. It tends to overstate metals' magnetism.", "r2SCAN": 4.35, "PBEsol": 4.98, "RPBE": 3.82, "r2SCAN+rVV10": 4.99}], "agreement": {"margin": 0.03, "all methods": {"on_each_member's_sign": {"agree": 2, "disagree": 0}, "on_each_pair's_order": {"agree": 0, "disagree": 0, "too_close_to_tell": 1}}, "PBEsol against r2SCAN": {"on_each_member's_sign": {"agree": 2, "disagree": 0}, "on_each_pair's_order": {"agree": 0, "disagree": 0, "too_close_to_tell": 1}, "mean_difference": 0.58, "mean_absolute_difference_as_percent_of_the_mean_size": 13.4, "mean_absolute_difference_in_changes_between_members_as_percent_of_their_mean_size": null}, "RPBE against r2SCAN": {"on_each_member's_sign": {"agree": 2, "disagree": 0}, "on_each_pair's_order": {"agree": 0, "disagree": 0, "too_close_to_tell": 1}, "mean_difference": -0.555, "mean_absolute_difference_as_percent_of_the_mean_size": 12.8, "mean_absolute_difference_in_changes_between_members_as_percent_of_their_mean_size": null}, "r2SCAN+rVV10 against r2SCAN": {"on_each_member's_sign": {"agree": 2, "disagree": 0}, "on_each_pair's_order": {"agree": 0, "disagree": 0, "too_close_to_tell": 1}, "mean_difference": 0.64, "mean_absolute_difference_as_percent_of_the_mean_size": 14.7, "mean_absolute_difference_in_changes_between_members_as_percent_of_their_mean_size": null}}}, {"quantity": "the peak of the rigid traction, in GPa", "methods_and_checks": ["The work of separation is the energy to part the crystal at a cut, per unit area, and so is the sum of the two new faces' energies. The rigid one moves the two sides apart with no atom relaxed, and the traction is its slope with the opening. r²SCAN relaxed a member in VASP 6.6.1 (a patched build), and any other functional is a single point on its structures, strained to its own lattice but for HSE06 and r²SCAN+rVV10. The main method missed its check against published measurements, most of them taken from abstracts or at second hand: Griffith's toughness was off by 64% (1.3 MPa√m) at the median of 12 measured planes of metallic crystals, and too low in 9, as plastic flow adds to the real one, and the order was right in 60% of the pairs whose measurements differ by over 30%. The plane of lowest toughness was one that is seen to cleave most readily in 36 of 47 crystals."], "members": [{"member": "(1 0 0)", "note": "From either of two starts, a single point for PBEsol's value kept under half the moments of the state that it repeats, so it may be another magnetic state's. From either of two starts, a single point for RPBE's value kept under half the moments of the state that it repeats, so it may be another magnetic state's. r²SCAN gave the host's atoms at the faces moments of up to 1.1 μB, though the crystal isn't a magnet. It tends to overstate metals' magnetism.", "r2SCAN": 35.1, "PBEsol": 35.3, "RPBE": 29.9, "r2SCAN+rVV10": 36.6}, {"member": "(1 1 0)", "note": "No wider cell was searched. From either of two starts, a single point for PBEsol's value kept under half the moments of the state that it repeats, so it may be another magnetic state's. From either of two starts, a single point for RPBE's value kept under half the moments of the state that it repeats, so it may be another magnetic state's. r²SCAN gave the host's atoms at the faces moments of up to 1.12 μB, though the crystal isn't a magnet. It tends to overstate metals' magnetism.", "r2SCAN": 39.0, "PBEsol": 38.6, "RPBE": 33.2, "r2SCAN+rVV10": 40.4}], "agreement": {"margin": 0.3, "all methods": {"on_each_member's_sign": {"agree": 2, "disagree": 0}, "on_each_pair's_order": {"agree": 1, "disagree": 0}}, "PBEsol against r2SCAN": {"on_each_member's_sign": {"agree": 2, "disagree": 0}, "on_each_pair's_order": {"agree": 1, "disagree": 0}, "mean_difference": -0.1, "mean_absolute_difference_as_percent_of_the_mean_size": 0.8, "mean_absolute_difference_in_changes_between_members_as_percent_of_their_mean_size": 15.4}, "RPBE against r2SCAN": {"on_each_member's_sign": {"agree": 2, "disagree": 0}, "on_each_pair's_order": {"agree": 1, "disagree": 0}, "mean_difference": -5.5, "mean_absolute_difference_as_percent_of_the_mean_size": 14.8, "mean_absolute_difference_in_changes_between_members_as_percent_of_their_mean_size": 15.4}, "r2SCAN+rVV10 against r2SCAN": {"on_each_member's_sign": {"agree": 2, "disagree": 0}, "on_each_pair's_order": {"agree": 1, "disagree": 0}, "mean_difference": 1.45, "mean_absolute_difference_as_percent_of_the_mean_size": 3.9, "mean_absolute_difference_in_changes_between_members_as_percent_of_their_mean_size": 2.6}}}, {"quantity": "Griffith's toughness at its least, in MPa√m", "methods_and_checks": ["The work of separation is the energy to part the crystal at a cut, per unit area, and so is the sum of the two new faces' energies. The rigid one moves the two sides apart with no atom relaxed, and the traction is its slope with the opening. r²SCAN relaxed a member in VASP 6.6.1 (a patched build), and any other functional is a single point on its structures, strained to its own lattice but for HSE06 and r²SCAN+rVV10. The main method missed its check against published measurements, most of them taken from abstracts or at second hand: Griffith's toughness was off by 64% (1.3 MPa√m) at the median of 12 measured planes of metallic crystals, and too low in 9, as plastic flow adds to the real one, and the order was right in 60% of the pairs whose measurements differ by over 30%. The plane of lowest toughness was one that is seen to cleave most readily in 36 of 47 crystals."], "members": [{"member": "(1 0 0)", "note": "From either of two starts, a single point for PBEsol's value kept under half the moments of the state that it repeats, so it may be another magnetic state's. From either of two starts, a single point for RPBE's value kept under half the moments of the state that it repeats, so it may be another magnetic state's. r²SCAN gave the host's atoms at the faces moments of up to 1.1 μB, though the crystal isn't a magnet. It tends to overstate metals' magnetism.", "r2SCAN": 1.21}, {"member": "(1 1 0)", "note": "No wider cell was searched. From either of two starts, a single point for PBEsol's value kept under half the moments of the state that it repeats, so it may be another magnetic state's. From either of two starts, a single point for RPBE's value kept under half the moments of the state that it repeats, so it may be another magnetic state's. r²SCAN gave the host's atoms at the faces moments of up to 1.12 μB, though the crystal isn't a magnet. It tends to overstate metals' magnetism.", "r2SCAN": 1.23}]}]}